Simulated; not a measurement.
{"title": "an adsorbed RuOF₂ taking F from the terrace, and leaving as RuOF₃, on Ru(10-10) with 9 F on the cell's terrace", "sort": "a metal adatom's uptake of a ligand, and its desorption", "process": "chemical etching, by neutral molecules or atoms in a vacuum, with no ions, light or solvent", "equation": "*RuOF₂ + *F → RuOF₃(g)", "notation": "A star marks an atom or group that is bound to the metal, and (g) one molecule in the gas. The adatom is written with every ligand that touches it, whether or not that also touches the terrace.", "surface": "Ru(10-10), with one Ru adatom as *RuOF₂, and 9 further F on the terrace in each cell (9.8 per nm²). A learned potential relaxed 240 arrangements, and DFT 3 of the lowest that have just those ligands on the adatom, a further F near it and a whole terrace. The lowest that kept those ligands and the terrace in DFT is used, and another form may be lower.", "series": [{"series": "A metal's adatom takes a ligand from the terrace and desorbs (the element that it takes: F; the atoms of that element that it already has: 2; its other ligands, which are O atoms: 1; the atoms of that element on the cell's terrace: 9)", "what_changes": "the metal and its face", "here": "Ru on Ru(10-10)"}, {"series": "A metal's adatom takes a ligand from the terrace and desorbs (the metal and its face: Ru on Ru(10-10); the element that it takes: F; its other ligands, which are O atoms: 1; the atoms of that element on the cell's terrace: 9)", "what_changes": "the atoms of that element that it already has", "here": 2}, {"series": "A metal's adatom takes a ligand from the terrace and desorbs (the metal and its face: Ru on Ru(10-10); the element that it takes: F; the atoms of that element that it already has: 2; its other ligands, which are O atoms: 1)", "what_changes": "the atoms of that element on the cell's terrace", "here": 9}], "method": {"slab": "The slab was cut from the bulk crystal, with 8 atomic layers. The lowest 4 are held at the bulk's places. For this record DFT relaxed all but the 32 held atoms of the slab's 77 (Ru₆₅OF₁₁), in a periodic cell of 10.79 by 10.07 Å at 122° (0.92 nm²) that is 25 Å high.", "dft": "Plane-wave PAW DFT, with a cutoff of 570 eV (around which the plane waves fade out), a 3×3 mesh of k-points centred on Γ, Gaussian smearing of 0.2 eV and a dipole correction. Each gas is one molecule in a box, at the same cutoff. Structures were converged on r²SCAN+rVV10's own forces, to 0.03 eV/Å unless a doubt says otherwise, by our optimiser, in which a learned potential only chooses the next point. Each energy is then a single point with a search for lower electronic states, magnetic ones included. The values in rev-vdW-DF2 and RPBE are such single points on r²SCAN+rVV10's structures, and not those methods' own minima or saddles. RPBE has no dispersion term, so can put a state that dispersion binds, as it does a large adsorbed molecule, far too high.", "search": "Paths were searched with the potential PET-MAD (PET-MAD-S 1.6, learned from r²SCAN without spin), with D3(BJ) added. From 8 choices of reacting atoms it relaxed 397 poses with the bonds half made, tried to climb from 67 of them to saddles, and drove the bonds from 40 other starts, and found 40 paths, repeats included. The choices were of these sorts: with F pulled along the terrace; with F pulled off the terrace. 7 of the lowest paths were then tried in DFT. Each saddle has a negative curvature in DFT, and was followed down on both sides. A lower path, or another reaction altogether, may exist. Beside those counts, a second search from 80 new starts, with another learned potential, offered DFT three further paths. DFT's choice at that stage came from it. The path from those searches leaves out a move of over 1 Å on the terrace. So a learned potential tried 146 hops, turns and uptakes, in search of a whole route, with any minima that the terrace's symmetry or an exchange of like atoms relates taken as one. DFT sized 1 route, by a few steps of relaxation at new minima, and across the proposed modes of new saddles. The record gives the best that DFT then followed, with each saddle converged and followed down on both sides. Not every saddle's vibrations were calculated, and at those without, only a few directions were tested for a second negative curvature.", "zero_point_terms": "They are harmonic, from the vibrations of 10 atoms at and around the reacting bonds, with all the others held.", "warnings": "The optimiser's points go through the program's interface for dynamics, which can warn of a trajectory's energy whenever the search jumps to an unrelated structure. A real change of electronic state at a given structure shows against its single point, and is then listed as a doubt."}, "known_errors": ["This sort of step hasn't been checked against measurements. In a related check of 14 measured bonds of H, O, Cl and I atoms to metals, r²SCAN+rVV10 overbound by a mean 12% (28% in the four with a halogen), where RPBE erred by 5%.", "In 25 such steps whose site and path were searched again, from other seeds and harder, the barrier moved by a mean 0.09 eV (16%). It fell by 0.1 to 0.2 eV in four, and rose by 0.1 to 0.5 eV in six. ", "Energies are electronic ones, extrapolated to no smearing, with no zero-point, thermal or entropy terms and no spin–orbit coupling. They hold for this slab and coverage, and the slab's size wasn't varied for this case.", "The adatom stands for one that a step edge, an ion or earlier etching has supplied, and the cost of making it isn't included. Real metals often etch through a thicker reacted layer, or as dimers and trimers, which weren't calculated."], "doubts": ["The leaving molecule has an open shell, for which semilocal DFT without spin–orbit coupling is less sure. That bears only on the energies to the gas.", "Some of these results are doubtful; see the notes after them."], "reacting_bonds": {"mechanism_searched": "The adatom binds one more F, which may also stay bound to the terrace. The path ends at the adsorbed RuOF₃, if that has a minimum, and the desorption is then given only as an energy.", "bonds_to_form": ["Ru65–F70"], "bonds_free_to_break_or_stay": ["Ru55–F70", "Ru60–F70"]}, "outcome": "Two saddles were found on the path. The step's largest rise is from the path's end to the products apart. At the path's end the new ligand is on 1 terrace atom.", "values": [{"quantity": "barrier", "definition": "The energy of saddle 2 less that of the surface before the step. It's the path's largest rise from a minimum to a later saddle.", "eV": {"r²SCAN+rVV10": 0.28, "rev-vdW-DF2": 0.41, "RPBE": 0.42}, "agreement": "The slab's 2 methods with dispersion span 0.13 eV, or 46% of r²SCAN+rVV10's value.", "zero_point_term_to_add_eV": {"r²SCAN+rVV10": -0.04}}, {"quantity": "reverse barrier", "definition": "The energy of saddle 2 less that of the path's end. It's the largest such rise on the way back from the path's end, from a minimum that has the new bond, and before any clearly lower one that lacks it.", "eV": {"r²SCAN+rVV10": 0.8, "rev-vdW-DF2": 0.7, "RPBE": 0.53}, "agreement": "The slab's 2 methods with dispersion span 0.10 eV, or 13% of r²SCAN+rVV10's value.", "zero_point_term_to_add_eV": {"r²SCAN+rVV10": -0.03}}, {"quantity": "largest rise", "definition": "Each method's own largest rise from one state to a later one, between the reactants and the products, among the states that it calculated. In r²SCAN+rVV10 it's from the path's end to the products apart.", "eV": {"r²SCAN+rVV10": 4.94, "rev-vdW-DF2": 4.19, "RPBE": 1.94}, "agreement": "The slab's 2 methods with dispersion span 0.75 eV, or 15% of r²SCAN+rVV10's value.", "zero_point_term_to_add_eV": {"r²SCAN+rVV10": -0.06}}, {"quantity": "reaction energy", "definition": "The energy of the products apart less that of the surface before the step. It's negative where the step releases energy. The surface after is the lowest of 3 relaxed forms.", "eV": {"r²SCAN+rVV10": 4.43, "rev-vdW-DF2": 3.9, "RPBE": 1.83}, "agreement": "The slab's 2 methods with dispersion agree on the sign, and span 0.53 eV, or 12% of r²SCAN+rVV10's value. RPBE, without dispersion, has the same sign as r²SCAN+rVV10.", "zero_point_term_to_add_eV": {"r²SCAN+rVV10": -0.07}}, {"quantity": "reaction energy before anything leaves", "definition": "The energy of the path's end less that of the surface before the step. The path's end may not be the adsorbed product's lowest form.", "eV": {"r²SCAN+rVV10": -0.52, "rev-vdW-DF2": -0.29, "RPBE": -0.11}, "agreement": "The slab's 2 methods with dispersion agree on the sign, and span 0.23 eV, or 44% of r²SCAN+rVV10's value. RPBE, without dispersion, has the same sign as r²SCAN+rVV10.", "zero_point_term_to_add_eV": {"r²SCAN+rVV10": -0.02}}, {"quantity": "desorption energy of what leaves", "definition": "The energy of the products apart less that of the path's end. It includes the surface's relaxation afterwards, and no barrier to it was searched for. The path's end may not be the adsorbed product's lowest form.", "eV": {"r²SCAN+rVV10": 4.94, "rev-vdW-DF2": 4.19, "RPBE": 1.94}, "agreement": "The slab's 2 methods with dispersion agree on the sign, and span 0.75 eV, or 15% of r²SCAN+rVV10's value. RPBE, without dispersion, has the same sign as r²SCAN+rVV10.", "zero_point_term_to_add_eV": {"r²SCAN+rVV10": -0.06}}, {"quantity": "reaction energy to the lowest adsorbed product found", "definition": "The energy of the lowest adsorbed product of a separate search, to which no path is given, less that of the surface before the step. In it the adatom is on 4 terrace atoms, and has F at 1.97 Å (on 1 terrace atom), O at 1.97 Å (on 2 terrace atoms), F at 1.99 Å (on 1 terrace atom) and F at 2.01 Å (on 1 terrace atom).", "eV": {"r²SCAN+rVV10": -0.57, "rev-vdW-DF2": -0.42, "RPBE": -0.26}, "agreement": "The slab's 2 methods with dispersion agree on the sign, and span 0.15 eV, or 26% of r²SCAN+rVV10's value. RPBE, without dispersion, has the same sign as r²SCAN+rVV10."}, {"quantity": "desorption energy from the lowest adsorbed product found", "definition": "The energy of the products apart less that of this adsorbed product. No barrier to it was searched for.", "eV": {"r²SCAN+rVV10": 5.0, "rev-vdW-DF2": 4.32, "RPBE": 2.08}, "agreement": "The slab's 2 methods with dispersion agree on the sign, and span 0.68 eV, or 14% of r²SCAN+rVV10's value. RPBE, without dispersion, has the same sign as r²SCAN+rVV10."}], "rate_constants": {"about": "log₁₀ of rates in s⁻¹ over one saddle at one site, by harmonic transition-state theory. Each takes its method's energies, and r²SCAN+rVV10's quantum vibrations of the atoms that the zero-point terms cover, with those under 50 cm⁻¹ raised to that. The spread is that of the methods with dispersion. It isn't the whole error, since tunnelling, other paths, anharmonic motion and the other atoms' entropy are left out. None is given where a barrier is too low for the theory, or from a molecule that the method binds by under 3kT. They haven't been checked against measurements, and aren't rates of growth or etching.", "tables": [{"of": "From the surface before the step over saddle 2. The products lie above this saddle, so the whole step can be far slower.", "rates": [{"celsius": 25, "log10_per_second": {"r²SCAN+rVV10": 8.8, "rev-vdW-DF2": 6.6, "RPBE": 6.5}, "spread_in_decades": 2.2}, {"celsius": 250, "log10_per_second": {"r²SCAN+rVV10": 10.7, "rev-vdW-DF2": 9.5, "RPBE": 9.4}, "spread_in_decades": 1.2}, {"celsius": 600, "log10_per_second": {"r²SCAN+rVV10": 11.8, "rev-vdW-DF2": 11.0, "RPBE": 11.0}, "spread_in_decades": 0.8}]}, {"of": "Backwards from the path's end over saddle 2.", "rates": [{"celsius": 25, "log10_per_second": {"r²SCAN+rVV10": 0.2, "rev-vdW-DF2": 1.7, "RPBE": 4.7}, "spread_in_decades": 1.5}, {"celsius": 250, "log10_per_second": {"r²SCAN+rVV10": 6.0, "rev-vdW-DF2": 6.9, "RPBE": 8.6}, "spread_in_decades": 0.9}, {"celsius": 600, "log10_per_second": {"r²SCAN+rVV10": 9.1, "rev-vdW-DF2": 9.6, "RPBE": 10.6}, "spread_in_decades": 0.5}]}]}, "notes": ["In the surface after the step the other adsorbed F atoms are in the lowest arrangement that was relaxed for this record, so the energies to the gas include their rearranging.", "In rev-vdW-DF2 the atoms' moments differ much from r²SCAN+rVV10's in the surface before the step, the surface after the step, saddle 1, saddle 2 and the path's end.", "In RPBE the atoms' moments differ much from r²SCAN+rVV10's in the surface before the step, the surface after the step, saddle 1, saddle 2 and the path's end."], "states": {"about": "All of these are r²SCAN+rVV10's, unless a key names another method. An atom's number is its place in the cell, and a bonded neighbour is any atom within about 1.3 times the sum of the covalent radii, which at a saddle can be a mere contact. Energies count from the surface before the step, with any arriving gas far away. An imaginary wavenumber is from DFT's curvature along a direction that the optimiser's model gave, so its size is a lower limit. Atoms' moments are Hirshfeld's. Where a molecule has no bound empty level, its LUMO is a state of its box. A d band's centre is taken from 10 eV below the Fermi level to 5 eV above. The dipole is the whole cell's, and is positive where its positive end is on top.", "in_order": [{"state": "the surface before the step", "is": "a minimum", "energy_eV": 0.0, "lengths_Å": {"Ru65–F70": 4.06, "Ru55–F70": 3.84, "Ru60–F70": 1.86}, "bonded_neighbours_Å": {"Ru55": "11 Ru at 2.53 to 3.00", "Ru60": "F70 1.86, F74 2.39, 8 Ru at 2.57 to 2.71", "Ru65": "F67 1.85, F68 2.01, O66 1.98, Ru49 2.46, Ru62 2.57, Ru63 2.65, Ru55 3.00", "F70": "Ru60 1.86"}, "bader_charges_e": {"Ru55": 0.08, "Ru60": 0.54, "Ru65": 1.02, "F70": -0.52}, "moments_muB": {"cell": 0.31, "Ru55": 0.01, "Ru60": -0.03, "Ru65": 0.07, "F70": 0.0}, "work_function_eV": 7.2, "d_band_centres_from_the_fermi_level_eV": {"Ru55": -2.2, "Ru60": -2.04, "Ru65": -1.51}, "cell's_moment_by_method_muB": {"r²SCAN+rVV10": 0.3, "rev-vdW-DF2": 0.0, "RPBE": 0.0}, "dipole_e_Å": -1.18}, {"state": "the path's start", "is": "a minimum", "energy_eV": 0.0, "lengths_Å": {"Ru65–F70": 4.06, "Ru55–F70": 3.84, "Ru60–F70": 1.86}}, {"state": "saddle 1", "is": "a saddle", "energy_eV": 0.19, "lengths_Å": {"Ru65–F70": 3.06, "Ru55–F70": 2.44, "Ru60–F70": 1.97}, "angles_deg": {"Ru55–F70–Ru65": 67, "Ru60–F70–Ru65": 112}, "imaginary_wavenumber_per_cm": 117, "bonded_neighbours_Å": {"Ru55": "11 Ru at 2.54 to 3.08", "Ru60": "F70 1.97, F75 2.24, 8 Ru at 2.59 to 2.70", "Ru65": "F67 1.86, F68 2.03, O66 1.98, Ru49 2.45, Ru62 2.56, Ru63 2.73, Ru64 3.05, Ru55 3.08", "F70": "Ru60 1.97"}, "bader_charges_e": {"Ru55": 0.21, "Ru60": 0.51, "Ru65": 1.06, "F70": -0.61}, "moments_muB": {"cell": 0.11, "Ru55": 0.02, "Ru60": -0.03, "Ru65": 0.13, "F70": 0.0}, "work_function_eV": 7.11, "dipole_e_Å": -1.13, "other_bonds_since_the_reactants": "Ru60–F75 formed"}, {"state": "intermediate 1", "is": "a minimum", "energy_eV": 0.15, "lengths_Å": {"Ru65–F70": 2.87, "Ru55–F70": 2.15, "Ru60–F70": 2.1}, "other_bonds_since_the_reactants": "Ru60–F75 formed"}, {"state": "saddle 2", "is": "a saddle", "energy_eV": 0.28, "lengths_Å": {"Ru65–F70": 2.37, "Ru55–F70": 2.1, "Ru60–F70": 2.6}, "angles_deg": {"Ru55–F70–Ru65": 86, "Ru60–F70–Ru65": 114}, "imaginary_wavenumber_per_cm": 121, "bonded_neighbours_Å": {"Ru55": "F70 2.10, 11 Ru at 2.58 to 3.06", "Ru60": "F75 2.22, 8 Ru at 2.59 to 2.69", "Ru65": "F67 1.86, F68 2.03, F70 2.37, O66 1.97, Ru49 2.50, Ru62 2.59, Ru63 2.79, Ru55 3.06", "F70": "Ru55 2.10, Ru65 2.37"}, "bader_charges_e": {"Ru55": 0.28, "Ru60": 0.37, "Ru65": 1.21, "F70": -0.66}, "moments_muB": {"cell": 0.19, "Ru55": -0.03, "Ru60": -0.26, "Ru65": 1.02, "F70": 0.04}, "work_function_eV": 6.79, "dipole_e_Å": -0.97, "other_bonds_since_the_reactants": "Ru60–F75 formed"}, {"state": "the path's end", "is": "a minimum", "energy_eV": -0.52, "lengths_Å": {"Ru65–F70": 2.0, "Ru55–F70": 2.77, "Ru60–F70": 3.67}, "bonded_neighbours_Å": {"Ru55": "11 Ru at 2.56 to 2.73", "Ru60": "F74 2.27, 8 Ru at 2.58 to 2.66", "Ru65": "O66 1.98, F67 1.99, F70 2.00, F68 2.02, Ru63 2.58, Ru49 2.60, Ru62 2.67, Ru55 2.73", "F70": "Ru65 2.00, Ru61 2.25"}, "bader_charges_e": {"Ru55": 0.15, "Ru60": 0.35, "Ru65": 1.16, "F70": -0.63}, "moments_muB": {"cell": -0.38, "Ru55": 0.03, "Ru60": -0.72, "Ru65": 0.06, "F70": 0.0}, "work_function_eV": 6.47, "dipole_e_Å": -0.81, "other_bonds_since_the_reactants": "Ru61–F70 and Ru64–F67 formed"}, {"state": "the surface after the step", "is": "a minimum", "bonded_neighbours_Å": {"Ru55": "F74 2.19, 10 Ru at 2.61 to 2.72", "Ru60": "F77 2.08, F74 2.24, 8 Ru at 2.57 to 2.75"}, "bader_charges_e": {"Ru55": 0.22, "Ru60": 0.41}, "moments_muB": {"cell": 1.61, "Ru55": 0.07, "Ru60": 0.3}, "work_function_eV": 6.35, "cell's_moment_by_method_muB": {"r²SCAN+rVV10": 1.6, "rev-vdW-DF2": 0.0, "RPBE": 0.0}, "dipole_e_Å": -0.74}, {"state": "the leaving gas", "is": "a molecule of RuOF₃", "lengths_Å": {"Ru65–F70": 1.84}, "bonded_neighbours_Å": {"Ru65": "O66 1.63, F68 1.84, F70 1.84, F67 1.85", "F70": "Ru65 1.84"}, "bader_charges_e": {"Ru65": 2.15, "F70": -0.53}, "moments_muB": {"molecule": 1.0, "Ru65": 0.69, "O66": 0.15}, "homo_lumo_gap_eV": {"r²SCAN+rVV10": 1.28}}]}, "structures": {"about": "Positions in Å of the reacting groups and the atoms that hold them, with the vacuum along +z. The minima and saddles are r²SCAN+rVV10's. The slab is periodic in its plane, so two bonded atoms may be printed a cell apart.", "the path's start": "Ru49 4.06 5.34 12.92; Ru55 1.35 5.31 13.01; Ru57 5.40 7.44 13.81; Ru60 0.05 3.23 13.76; Ru61 0.08 7.37 13.77; Ru62 2.70 3.28 13.69; Ru63 2.63 7.34 13.81; Ru64 5.29 3.21 13.83; Ru65 3.33 5.23 15.26; O66 4.02 7.08 15.19; F67 4.23 5.10 16.87; F68 2.65 3.39 15.74; F70 0.24 2.60 15.50", "saddle 1": "Ru49 4.06 5.34 12.91; Ru55 1.31 5.30 13.03; Ru57 5.37 7.43 13.81; Ru60 0.04 3.16 13.71; Ru61 0.07 7.41 13.78; Ru62 2.71 3.28 13.67; Ru63 2.64 7.33 13.82; Ru64 5.29 3.21 13.83; Ru65 3.42 5.15 15.27; O66 4.01 7.03 15.21; F67 4.29 4.99 16.90; F68 2.70 3.30 15.71; F70 0.44 4.45 15.14", "saddle 2": "Ru49 4.06 5.32 12.94; Ru55 1.31 5.30 13.01; Ru57 5.35 7.42 13.82; Ru60 0.01 3.18 13.72; Ru61 0.05 7.42 13.79; Ru62 2.70 3.25 13.68; Ru63 2.67 7.40 13.78; Ru64 5.31 3.19 13.82; Ru65 3.30 5.16 15.32; O66 3.96 7.02 15.23; F67 4.64 4.88 16.59; F68 2.61 3.30 15.75; F70 0.94 5.19 15.07", "the path's end": "Ru49 4.02 5.33 12.94; Ru55 1.38 5.31 12.95; Ru57 5.34 7.41 13.79; Ru60 0.01 3.22 13.68; Ru61 0.11 7.34 13.87; Ru62 2.68 3.22 13.71; Ru63 2.69 7.45 13.72; Ru64 5.31 3.27 13.88; Ru65 2.85 5.38 15.26; O66 3.93 7.04 15.22; F67 4.58 4.43 15.54; F68 1.98 3.62 15.71; F70 1.05 6.19 15.56"}, "notes_on_the_results": {"doubts": ["In r²SCAN+rVV10 this slab is slightly lower with weak magnetic moments, which are probably an artefact of the functional.", "The program warned of the electronic state or energy of saddle 2 (unconfirmed state)."]}, "run_times": ["search for an adatom's site with the learned potential PET-MAD and D3(BJ), 2 runs (77 atoms): 710 to 818 s each on 16 vCPUs (AMD EPYC).", "r²SCAN+rVV10 relaxation, with the learned potential PET-MAD choosing the steps, 15 runs (72 to 77 atoms): 359 to 4,945 s each on 16 vCPUs (AMD EPYC, AMD EPYC 9755, Intel Xeon, Intel Xeon 6975P-C, Intel Xeon Platinum 8488C).", "r²SCAN+rVV10 single point, with a search for lower electronic states, 21 runs (72 to 77 atoms): 1,724 to 5,760 s each on 16 vCPUs (AMD EPYC, AMD EPYC 9755, Intel Xeon, Intel Xeon 6975P-C).", "r²SCAN+rVV10 relaxations of a molecule in the DFT code, from several shapes and spins (5 atoms): 1,298 s on 8 vCPUs (AMD EPYC).", "starts for a second search with the learned potential PET-MAD and D3(BJ), 2 runs (77 atoms): 224 to 245 s each on 8 vCPUs (Intel Xeon).", "searches for saddles and their ends with a learned potential, and not DFT, 7 runs (77 atoms): 17 to 103 s each on one shared H100.", "single points on a second search's paths with the learned potential PET-MAD and D3(BJ), 2 runs (77 atoms): 105 to 106 s each on 4 vCPUs (Intel Xeon).", "search for the step's paths with the learned potential PET-MAD and D3(BJ), 2 runs (77 atoms): 2,197 to 3,331 s each on 16 vCPUs (AMD EPYC).", "r²SCAN+rVV10 search for saddles and their ends in the DFT code, with the learned potential PET-MAD choosing the steps, 2 runs (77 atoms): 13,467 to 22,917 s each on 16 vCPUs (AMD EPYC, Intel Xeon).", "relaxations with the learned potential PET-MAD and D3(BJ) (72 atoms): 282 s on 8 vCPUs (Intel Xeon).", "r²SCAN+rVV10 relaxation of a molecule in the DFT code, with the learned potential PET-MAD choosing the steps, 3 runs (5 atoms): 302 to 724 s each on 8 vCPUs (AMD EPYC, AMD EPYC 9755).", "r²SCAN+rVV10 single point of a molecule in the DFT code, with a search for lower electronic states, 2 runs (5 atoms): 83 to 106 s each on 8 vCPUs (AMD EPYC, AMD EPYC 9755).", "rev-vdW-DF2 single point of a molecule in the DFT code, with a search for lower electronic states (5 atoms): 90 s on 8 vCPUs (AMD EPYC).", "RPBE single point of a molecule in the DFT code, with a search for lower electronic states (5 atoms): 53 s on 8 vCPUs (AMD EPYC).", "rev-vdW-DF2 single point, with a search for lower electronic states, 2 runs (77 atoms): 503 to 556 s each on 16 vCPUs (Intel Xeon 6975P-C).", "RPBE single point, with a search for lower electronic states, 2 runs (77 atoms): 641 to 766 s each on 16 vCPUs (Intel Xeon 6975P-C, Intel Xeon Platinum 8488C).", "rev-vdW-DF2 single points on 3 structures in the DFT code, with a search for lower electronic states (77 atoms): 2,352 s on 16 vCPUs (Intel Xeon 6975P-C).", "RPBE single points on 3 structures in the DFT code, with a search for lower electronic states (77 atoms): 2,490 s on 16 vCPUs (Intel Xeon 6975P-C).", "r²SCAN+rVV10 force constants by finite differences in the DFT code, 7 runs (72 to 77 atoms): 5,605 to 11,448 s each on 16 vCPUs (AMD EPYC 9755, Intel Xeon 6975P-C).", "r²SCAN+rVV10 force constants by finite differences in the DFT code (5 atoms): 411 s on 8 vCPUs (AMD EPYC).", "relaxations with a learned potential, and not DFT (77 atoms): 1 s on one shared H100.", "r²SCAN+rVV10 rough relaxation of a proposed saddle across its mode in the DFT code, with the learned potential PET-MAD choosing the steps, 3 runs (77 atoms): 1,972 to 2,075 s each on 16 vCPUs (AMD EPYC 9755).", "r²SCAN+rVV10 rough relaxation of a proposed minimum in the DFT code, with the learned potential PET-MAD choosing the steps, 2 runs (77 atoms): 2,051 to 3,811 s each on 16 vCPUs (AMD EPYC 9755).", "rev-vdW-DF2 single points on 4 structures in the DFT code, with a search for lower electronic states (77 atoms): 3,655 s on 16 vCPUs (AMD EPYC 9755).", "RPBE single points on 4 structures in the DFT code, with a search for lower electronic states (77 atoms): 3,590 s on 16 vCPUs (AMD EPYC 9755)."]}